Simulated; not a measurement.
{"formula": "Fe2Rh5Ge", "space_group": "Pbam", "property": "magnetic ground state among collinear orders", "method": {"name": "r²SCAN", "program": "dft", "known_error": "On metals of V to Ni other than oxides and halides in our tests, it told rightly whether a magnet has a net moment or is an antiferromagnet in 82 of 96, made strong magnets' net moments 14% too large on average, and gave moments to 13 of 22 that have no magnetic order. Its competing phases and elements may have used any of our builds. Put on one zero, their energies agreed within 0.13 meV per atom in nine of ten, but about one magnetic run in fifty ended in another state."}, "notes": ["The moments are spins alone, and a site's is that within a sphere whose radius is about 0.4 of its atom's shortest bond.", "A label such as Rh1 counts that element's sites, in the structure's order.", "The polarisation is averaged over about 0.1 eV.", "Moments that are too large can reverse the polarisation's sign, as they do in iron.", "In our tests r²SCAN made most magnetic metals' net moments too large, a few by over half. A weak moment can be several times too large, and even a large one may not be real."], "caution": "Some of these results are doubtful; see the notes after them.", "structure": {"cell": {"a": 5.255, "b": 10.152, "c": 4.081}, "sites": [["Fe", "4g", 0.1571, 0.1375, 0], ["Rh", "2b", 0, 0, 0.5], ["Rh", "4g", 0.1735, 0.3904, 0], ["Rh", "4h", 0.1191, 0.735, 0.5], ["Ge", "2d", 0, 0.5, 0.5]], "relaxed_in": "r²SCAN", "starting_structure": "a calculated one from the Alexandria database"}, "values": {"magnetic_order": "ferromagnetic", "kind_of_order_is_decided_in_this_method": true, "net_moment_μB_per_formula_unit": 9.98, "magnetisation_T": 1.07, "site_moments_μB": {"Fe": 3.44, "Rh1": 0.77, "Rh2": 0.61, "Rh3": 0.73, "Ge": -0.04}, "spin_polarisation_at_fermi_level_percent": 5, "list_of_orders": [{"order": "parallel spins", "energy_meV_per_magnetic_atom": 0}, {"order": "spins opposed in none of the Fe–Fe pairs at 3.24 Å, none at 3.48 Å and half at 4.08 Å", "energy_meV_per_magnetic_atom": 54}, {"order": "spins opposed in all of the Fe–Fe pairs at 3.24 Å, none at 3.48 Å and none at 4.08 Å", "energy_meV_per_magnetic_atom": 85}, {"order": "spins opposed in all of the Fe–Fe pairs at 3.24 Å, half at 3.48 Å and none at 4.08 Å", "energy_meV_per_magnetic_atom": 88}]}, "ground_state": {"method": "r²SCAN", "program": "dft", "energy_above_hull_meV_per_atom": 0}, "notes_on_the_results": {"notes": ["By their coarse meshes of k-points, the list's energies can be several meV off.", "This is the lowest state found from 15 collinear starts. The list's distances and energies, per Fe, are from rougher runs with fewer k-points, on the structure relaxed from parallel spins. With the two compared states relaxed and with the full k-points, the best other state of short period (spins opposed in all of the pairs at 3.24 Å, half at 3.48 Å and none at 4.08 Å) lies 71 meV per Fe higher. An order that turns over less often, as with two layers up and two down, or unevenly, as with one spin in four, lies closer to parallel spins, at +43 meV per Fe with the full k-points, but isn't counted as the best other state. The list leaves out further states, from +97 up.", "The ground state leaves out spin–orbit coupling, which is strong on Rh, and can change or remove the moments, and with them the order and any gap."]}}